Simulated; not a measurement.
{"step": "BN(C(CH3)(NCH3))(CH3)* → Me-amd* + B*", "abbreviations": {"Me-amd": "N,N'-dimethylacetamidinate, C4H9N2"}, "face": "Ru(10-11)", "about": "Part of a network of reactions for the thermal atomic layer deposition of Ru on itself. The slab was cut from the crystal at rev-vdW-DF2's lattice (a = 2.711, c = 4.276 Å), and is 6.5 Å thick, with its lowest 50% of atoms held. In rev-vdW-DF2 its surface energy is 10% above that of the lowest face that was tried, (0001). In rev-vdW-DF2's tests of this slab with Cl, CO and an adatom, a finer k-mesh than the energies' moved an energy of adsorption by up to 0.02 eV (1.0%), a wider cell (where the site was the same) by 0.008 eV (0.4%), and more held layers by 0.09 eV (4.8%), where the percentages are of those energies' mean size.", "method": "Plane-wave PAW DFT in our DFT code. rev-vdW-DF2 made the structures and vibrations, from starts that learned potentials proposed, and r²SCAN+rVV10, optB88-vdW and RPBE are single points on those structures. optB88-vdW is close kin to rev-vdW-DF2, so their agreement shows little, and RPBE has no dispersion, so it binds large fragments too weakly. A star marks what is adsorbed. Each fragment is alone in its cell on a clean face, where a film that grows is crowded and rough. Energies are electronic, with no zero-point energy unless they say so. The slab is Ru56, with its lowest 28 atoms held, in a cell of 0.93 nm² by 25 Å, with a dipole correction. Its k-mesh is 2×2 shifted for structures and 3×3 for energies, which are extrapolated from a Gaussian smearing of 0.2 eV. Each energy had a search for lower electronic states. rev-vdW-DF2's also tested for a magnet, and the other methods have spin only where it found one. Wavenumbers are with the slab held still, so by the reduced mass the stretch of a bond to one of its atoms is too low, by up to about half where that atom is much the lighter. Reactants and products are each at their lowest found, and apart, from runs that aren't among those timed here. Atoms count as bonded within 1.22 times the sum of their covalent radii plus 0.1 Å, and hollows of different stacking aren't told apart.", "search": "The learned potential PET-MAD began 18 scans and 40 guesses with the bonds half made, and refined the lowest, which it also tried at 24 other places. Another learned potential climbed from 32 copies of the lowest tops. DFT tried 4 of the lowest paths, and a lower one may exist. Moves between sites and conformers are taken to be faster than the step. One calculator jumped between all these structures, which is the likely cause of any warning on its trajectory's energy.", "known_errors": ["Against 15 barriers of small molecules on Ru, Rh, Ir and NiAl, derived from measurements (three are those of functionals that match molecular beams, one of them RPBE), the mean absolute error was 0.41 eV (46% of the mean size) in rev-vdW-DF2, 0.50 (55%) in r²SCAN+rVV10, 0.35 (39%) in optB88-vdW and 0.16 (18%) in RPBE. On average rev-vdW-DF2 put the 7 from the gas 0.56 eV (77%) too low, the 5 splittings on the surface 0.29 eV (31%) too low and the 3 recombinations 0.28 eV (22%) too high. In rev-vdW-DF2, 29 differences between them of over 0.2 eV (0.87 on average) were 58% off, and 86% had the right sign. So rev-vdW-DF2 missed our pass mark (0.2 eV and 25%, with differences under 50% off and 85% right in sign). RPBE met it. Trends between faces are barely tested. No measured case had a halogen, a precursor or a large ligand, or was on Mo or a silicide.", "A random 162 steps were searched again on PET-MAD alone, about three times as hard and from another seed. In rev-vdW-DF2 its top was over 0.1 eV lower (about 14% of a typical barrier) in 24, and that much higher in 11. Only 10 of the lower ones were converged saddles that lead to the products, and those were at most 0.5 eV lower.", "As a test of the program alone, VASP made r²SCAN+rVV10 single points on the same structures for 1099 steps of smaller fragments without spin. Its barriers differed from our DFT code's by a mean 0.004 eV (0.6% of their mean size), and by at most 0.03."], "outcome": "The top is a saddle that was converged on DFT's forces, with a negative curvature along its mode. DFT relaxations from its two sides gave the structures before and after it. Those could stop at 0.05 eV/Å, so either may be a shelf and no true minimum.", "top_above_the_reactants_eV": {"rev-vdW-DF2": 1.02, "r²SCAN+rVV10": 0.93, "optB88-vdW": 1.11, "RPBE": 1.39, "range": "0.46 eV, 41% of their mean size (0.18 eV without RPBE)"}, "reaction_energy_eV": {"rev-vdW-DF2": -0.06, "r²SCAN+rVV10": -0.26, "optB88-vdW": 0.07, "RPBE": 0.5, "range": "0.76 eV, 342% of their mean size (0.33 eV without RPBE)", "signs": "differ"}, "rates": {"about": "By transition-state theory, at kT/h over the highest in free energy of the top and the two sides, with no tunnelling, diffusion or count of equivalent paths. Where two fragments meet, a constant is per site, and is to be multiplied by both coverages. The adsorbate's atoms vibrate harmonically on a rigid slab, with imaginary modes and those under 50 cm⁻¹ raised to that, which understates the entropy of what is loosely bound.", "°C": [200, 300, 400], "forward": {"rev-vdW-DF2_zero_point_change_to_the_top_eV": -0.06, "rev-vdW-DF2_prefactor_over_the_top_at_300_°C_per_s": "1.6e+12", "log10_rate_constant_per_s": {"rev-vdW-DF2": [1.9, 3.7, 5.0], "r²SCAN+rVV10": [2.9, 4.5, 5.7], "optB88-vdW": [1.0, 3.0, 4.4], "RPBE": [-2.1, 0.5, 2.2], "range": [5.0, 4.0, 3.5], "range_without_RPBE": [1.9, 1.5, 1.3]}}, "backward": {"rev-vdW-DF2_zero_point_change_to_the_top_eV": -0.01, "rev-vdW-DF2_prefactor_over_the_top_at_300_°C_per_s": "2.1e+13", "log10_rate_constant_per_s": {"rev-vdW-DF2": [1.9, 3.9, 5.4], "r²SCAN+rVV10": [0.7, 2.9, 4.5], "optB88-vdW": [2.4, 4.3, 5.7], "RPBE": [3.8, 5.5, 6.7], "range": [3.1, 2.6, 2.2], "range_without_RPBE": [1.7, 1.4, 1.2]}}}, "in_rev-vdW-DF2": {"apart": {"BN(C(CH3)(NCH3))(CH3)*": "B to 4 Ru; N to 1 Ru", "B*": "B to 5 Ru", "Me-amd*": "N to 2 Ru (×2); C to 2 Ru"}, "along_the_path": {"before": {"eV_against_the_top_on_the_structures_mesh": -1.0, "parting_B1–N2_Å": 1.5, "bonded": "B to 4 Ru; N to 1 Ru; C to 1 Ru; N to 2 Ru"}, "top": {"eV_against_the_top_on_the_structures_mesh": 0.0, "parting_B1–N2_Å": 2.1, "bonded": "B to 4 Ru; N to 1 Ru; N to 2 Ru"}, "after": {"eV_against_the_top_on_the_structures_mesh": -0.38, "parting_B1–N2_Å": 2.84, "bonded": "B to 5 Ru; N to 1 Ru; N to 2 Ru"}}, "at_the_top": {"bonds_to_the_slab_Å": {"B1–Ru(s)": [2.08, 2.1, 2.13, 2.13], "N2–Ru(s)": [2.16], "N12–Ru(s)": [2.2, 2.28]}, "own_bonds_Å": {"N2–C3": 1.46, "N2–C7": 1.33, "C7–C8": 1.5, "C7–N12": 1.37, "N12–C13": 1.48}, "bader_charge_e": -0.32, "bader_charges_e": {"B1": 0.03, "N2": -1.12, "C3": 0.33, "C7": 0.96, "C8": 0.02, "N12": -1.04, "C13": 0.3}, "work_function_eV": {"clean": 5.2, "with_it": 3.62}, "d_band_centre_of_the_bonded_atoms_when_clean_eV": -1.38, "largest_move_of_a_slab_atom_Å": 0.12, "wavenumbers_cm-1": "269i 39 100 101 125 166 227 234 241 257 301 345 360 412 511 520 529 540 588 792 932 996 1013 1065 1081 1091 1121 1125 1302 1347 1370 1371 1391 1403 1416 1433 1442 1451 1481 2789 2892 2916 2940 2963 2975 3011 3027 3062", "structure_Å": "B1 0.00 0.00 0.71; N2 -1.19 1.00 2.12; C3 -0.61 2.04 2.97; H4 -0.41 1.65 3.98; H5 -1.27 2.92 3.03; H6 0.34 2.35 2.52; C7 -2.22 0.27 2.53; C8 -2.87 0.56 3.86; H9 -2.76 1.62 4.12; H10 -2.41 -0.05 4.66; H11 -3.94 0.31 3.83; N12 -2.66 -0.76 1.75; C13 -3.48 -1.75 2.48; H14 -2.98 -2.07 3.41; H15 -3.60 -2.67 1.86; H16 -4.50 -1.38 2.70; Ru(s) 1.36 1.33 -0.25; Ru(s) 1.32 -1.39 -0.22; Ru(s) -1.34 1.43 0.01; Ru(s) -1.39 -1.45 0.09; Ru(s) -3.57 -0.04 -0.20"}}, "run_times": ["a search for a fragment's poses with the learned potential PET-MAD (72 atoms): 1,001 s on 16 vCPUs (Intel Xeon).", "a search for a step's saddles with the learned potential PET-MAD (72 atoms): 598 s on 16 vCPUs (Intel Xeon).", "rev-vdW-DF2 search for a saddle and its ends in our DFT code, with the learned potential PET-MAD choosing the steps, 2 runs (72 atoms): 505 to 924 s each on 16 vCPUs (AMD EPYC).", "rev-vdW-DF2 relaxation of a slab in our DFT code (56 atoms): 27 s on 16 vCPUs (AMD EPYC).", "rev-vdW-DF2 single point on a slab in our DFT code, with a search for lower electronic states, 3 runs (56 to 72 atoms): 19 to 386 s each on 16 vCPUs (AMD EPYC).", "r²SCAN+rVV10 single point on a slab in our DFT code, with a search for lower electronic states, 2 runs (56 to 72 atoms): 107 to 725 s each on 16 vCPUs (AMD EPYC, Intel Xeon).", "optB88-vdW single point on a slab in our DFT code, with a search for lower electronic states, 2 runs (56 to 72 atoms): 68 to 565 s each on 16 vCPUs (Intel Xeon).", "RPBE single point on a slab in our DFT code, with a search for lower electronic states, 2 runs (56 to 72 atoms): 29 to 72 s each on 16 vCPUs (AMD EPYC, Intel Xeon).", "searches for saddles and their ends with a learned potential, and not DFT (72 atoms): 31 s on one shared H100.", "rev-vdW-DF2 force constants of an adsorbate by finite differences in our DFT code, 3 runs (72 atoms): 363 to 447 s each on 16 vCPUs (AMD EPYC)."]}